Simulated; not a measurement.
{"formula": "NiPdPt", "space_group": "Cmcm", "property": "Bader charges", "method": {"name": "r²SCAN, with Bader's analysis of the density", "program": "our DFT code", "known_error": "In our tests on over 100 crystals, our DFT code's and VASP's mean charges of an element differed by 0.01 e in the median, and by about 0.3 e at most, in perchlorates, where our DFT code's match a calculation with all the electrons."}, "notes": ["A Bader charge is not an oxidation state: in a salt it's usually smaller, and in an alloy it also counts how the atoms share the space.", "Our own script averages the atoms' charges, and gives any maximum of the density on a bond between two like atoms of a non-metal or metalloid to those atoms.", "Electrons between the atoms, as in an electride, count as an atom's unless the density has a maximum there.", "The values leave out spin–orbit coupling.", "The remaining notes are on the crystal's structure and ground state.", "r²SCAN can give a metal moments that are too large, or that the real one lacks, and can choose the wrong order."], "structure": {"cell": {"a": 2.706, "b": 15.435, "c": 3.99}, "sites": [["Ni", "4c", 0, 0.0455, 0.25], ["Pd", "4c", 0, 0.2058, 0.25], ["Pt", "4c", 0, 0.3924, 0.25]], "relaxed_in": "r²SCAN", "starting_structure": "a calculated one from the Alexandria database"}, "values": {"mean_charges_e": {"Ni": 0.41, "Pd": 0.01, "Pt": -0.41}, "mean_basin_volumes_Å3": {"Ni": 10.0, "Pd": 14.6, "Pt": 17.0}}, "ground_state": {"method": "r²SCAN", "program": "our DFT code", "energy_above_hull_meV_per_atom": 46, "magnetic_order": "ferromagnetic"}, "run_times": {"this_property": ["Our DFT code, r²SCAN single point with Bader charges (6 atoms, 1,188 k-points, spin-polarised): 41 s on 16 vCPUs (AMD EPYC)."]}}